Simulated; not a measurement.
{"formula": "Sc2Pd2Si3", "space_group": "Cmcm", "property": "optical response and colour of a metal", "method": {"name": "r²SCAN", "program": "dft", "known_error": "In our tests on 21 metals, its reflectance near 633 nm missed the measured one by 4 percentage points in the median, but by 19 to 28 in copper, TiN and AuAl₂, and in an earlier test by 38 in VN."}, "notes": ["The spectrum is that of independent particles, without local fields or spin–orbit coupling. The free electrons' damping isn't calculated, but taken as 0.1 eV. The transitions between bands are smeared by 0.1 eV, and their lifetimes, which would smooth peaks and dips, are left out.", "A reflectance is a flat surface's at normal incidence, and the colour is that of its mirror reflection in daylight. They and ε are means over polarisations. The film is free-standing and has that mean ε, and the sunlight is AM1.5G. The sphere is far smaller than the wavelength, and a value for a range is a mean over photon energy.", "The lowest plasmon is taken as the first energy at which ε₁ rises through zero with an ε₂ under 2, or under 5 if that zero is sharp. The strongest peak of energy loss can lie far higher. Over 8 eV ε₁ often grazes zero, so the plasmon can be many eV wide, and another zero could have counted. Its energy hasn't been tested against measurement."], "structure": {"cell": {"a": 3.96, "b": 17.057, "c": 6.791}, "sites": [["Sc", "4c", 0, 0.0524, 0.25], ["Sc", "4c", 0, 0.8477, 0.25], ["Pd", "8f", 0, 0.3085, 0.5475], ["Si", "4c", 0, 0.2253, 0.25], ["Si", "8f", 0, 0.4397, 0.0738]], "relaxed_in": "r²SCAN", "starting_structure": "a calculated one from the Alexandria database"}, "values": {"unscreened_plasma_energy_of_free_electrons_eV": 2.63, "least_unscreened_plasma_energy_over_polarisations_eV": 2.03, "polarisation_of_plasmon_and_onset": "along a", "lowest_plasmon_eV": 17.61, "interband_onset_eV": null, "reflectance_percent": {"450 nm": 46, "550 nm": 50, "633 nm": 51, "650 nm": 51}, "permittivity_at_633_nm": {"ε1": 3.5, "ε2": 21}, "interband_ε2": {"0.5 eV": 41, "0.75 eV": 28, "1 eV": 24, "1.25 eV": 23, "1.5 eV": 23, "2 eV": 20, "3 eV": 13, "5 eV": 9.2}, "colour_CIELAB": {"L*": 76, "a*": 0, "b*": 3, "C*": 3}, "sunlight_absorbed_by_an_opaque_piece_percent": 48, "daylight_through_a_10_nm_film_percent": 24, "width_of_hyperbolic_range_eV": 0.0, "absorption_of_a_small_sphere_in_water_um2_per_um3": {"400 to 700 nm": 14, "700 to 1350 nm": 5.1}, "mean_interband_ε2_from_800_to_2500_nm": 26}, "ground_state": {"method": "r²SCAN", "program": "dft", "energy_above_hull_meV_per_atom": 30, "magnetic_order": "none"}, "notes_on_the_results": {"notes": ["The free electrons' plasma energy is 2.63 eV (3.3 along a, 2.3 along b and 2.0 along c). The plasmon is given for light polarised along a, where the crystal conducts best. That polarisation's ε₁ first rises through zero at 1.32 eV, but with an ε₂ of 19 that is too damped to count as a plasmon. The lowest zero that is sharp, or has little loss, is the plasmon at 17.61 eV.", "For light polarised along a, the ε₂ of the transitions between bands is already over 1 at 0.3 eV, the lowest energy that is looked at, so no onset is given. A clear window, in which it stays under 1 just above the plasmon, is looked for only where the plasmon lies under 5 eV.", "At 633 nm, by axis, ε is 3.6 + 14i along a, 4.6 + 21i along b and 2.3 + 28i along c. Depending on the polarisation, it reflects 44% along a, 52% along b and 57% along c, a contrast of 13 points.", "The absorption of a small sphere of it in water has no strong, clear peak between 0.5 and 5 eV, but rises to 54 μm² per μm³ by 5 eV. The sphere's plasmon needs ε₁ near −3.5 and a small ε₂.", "From 2.10 eV to 3.38 eV, ε₁ is negative for one polarisation and positive for another, and that is the widest of several such stretches. But to count as hyperbolic it has to be larger in size than ε₂ in both, and no such range is 0.05 eV wide. Within that stretch it comes nearest at 2.56 eV, where ε is 4.1 + 13i along a, 4.7 + 18i along b and −3.6 + 16i along c."]}, "run_times": {"this_property": ["r²SCAN single point with independent-particle optics (14 atoms, 360 k-points, 180-point k-mesh for the optics, 181 bands, k·p interpolation between the k-points): 66 s on 16 vCPUs (AMD EPYC)."]}}